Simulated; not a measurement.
{"formula": "HfNb5C4", "space_group": "C2/m", "property": "surface energy and work function", "of": {"face": "(2 0 -1)", "termination": "half a plane of Nb, with Nb at 0.08 Å and 2 C at 1.30 Å beneath it as cut"}, "method": {"name": "r²SCAN on a slab", "program": "dft", "known_error": "In our r²SCAN tests, work functions were 0.2 eV too low on average and up to 0.7 (37 faces of 16 crystals), and five elements' mean surface energies within 21% of measurement; compounds' are untested."}, "notes": ["The surface stress is rough: in our test on one face of a metal, it went from 0.8 to 1.9 N/m with the mesh and the thickness.", "The cut leaves half of one plane on each side, and a face that ends in a whole plane can have very different values.", "The cut breaks 50.7 Nb–Nb (3.09 to 3.30 Å), 15.6 Nb–C (2.20 to 2.22 Å) and 3.9 Hf–Nb (3.17 Å) bonds per nm², for the two new faces together.", "The slab is bare and stoichiometric. A learned potential (PET-OMat) chose its cut and starting positions, from which r²SCAN relaxed it. A reconstruction may have been missed, and no other thickness was tried.", "The values leave out spin–orbit coupling."], "values": {"surface_energy_J_per_m2": 3.18, "work_function_eV": 3.58, "tensile_surface_stress_averaged_over_directions_N_per_m": 2.5, "outer_atoms_move_out_from_slab_middle_A": {"Nb": -0.26}}, "structure": {"cell": {"a": 13.793, "b": 3.156, "c": 6.337, "beta": 104.3}, "sites": [["Hf", "2a", 0, 0, 0], ["Nb", "2c", 0, 0, 0.5], ["Nb", "4i", 0.332, 0, 0.6741], ["Nb", "4i", 0.3348, 0, 0.1543], ["C", "4i", 0.1693, 0, 0.088], ["C", "4i", 0.4956, 0, 0.7403]], "relaxed_in": "r²SCAN", "starting_structure": "a calculated one from the Alexandria database", "slab": {"atoms": 60, "thickness_A": 15.6, "surface_cell": {"a": 6.31, "b": 8.28, "gamma": 79.0}}}, "ground_state": {"method": "r²SCAN", "program": "dft", "energy_above_hull_meV_per_atom": 70, "magnetic_order": "none"}, "run_times": {"this_property": ["The learned potential PET-OMat, first guess at the structure, which DFT may not use (10 atoms): 11 s on 4 vCPUs (AMD EPYC).", "The learned potential PET-OMat, screening and relaxations of candidate slabs, 4 runs (at most 112 atoms): from 41 s (1 face) to 5.3 min (17 faces) on 16 vCPUs, summing to 8.5 min.", "r²SCAN relaxation in a fixed cell, 4 runs (cell with vacuum): from 62 s (20 atoms, 72 k-points, 5 steps) to 2.4 min (60 atoms, 36 k-points, 5 steps) on 16 vCPUs, summing to 5.8 min.", "r²SCAN single point, 6 runs: from 17 s (20 atoms, 162 k-points, cell with vacuum) to 1.7 min (60 atoms, 72 k-points, cell with vacuum) on 16 vCPUs (AMD EPYC), summing to 5.1 min.", "r²SCAN single point (10 atoms, 1,620 k-points): 74 s on 4 vCPUs (Intel Xeon 6975P-C).", "r²SCAN single point (20 atoms, 792 k-points): 33 s on 16 vCPUs (AMD EPYC).", "Together these used 5.4 vCPU-hours.", "These runs were for 4 cuts of its faces together."]}}